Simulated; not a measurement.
{"formula": "Mo5CoRh6", "space_group": "Immm", "property": "orbital make-up of the electronic states", "method": {"name": "r²SCAN, with Löwdin's projections of the states", "program": "our DFT code", "known_error": "In our tests on 61 crystals, our DFT code and VASP agreed within 0.05 eV on a centre and 1 point on a share nine times in ten, but another choice of orbitals often changes a share by 10 to 60% of itself, and typically moves a centre by 0.1 eV, or by 0.3 for an early metal's d and 0.7 for a metal's p."}, "notes": ["Our DFT code projects the states on free atoms' orbitals, made orthogonal by Löwdin's method, and our own script averages over energy, so counts and shares are approximate.", "A shell's centre is the mean energy of the middle 80% of its filled states, over all its element's atoms, and its marks are the means around their 10% and 90% points. Its count includes its share of the bonds, so a formally empty shell has one too.", "Energies are from the Fermi level, and states are counted down to −12 eV, or −17 for Mo 4d. A shell may have gaps between its marks, so its centre is a mean and needn't be a level. Weight in a distant band can pull a mark far out, and the centre too.", "Densities of states are of both spins, and are converged to about 5%, except beside narrow peaks and in dips. Those at the Fermi level are averaged over about 0.1 eV, so beside a steep edge they take in its tail.", "The rest of the states lies in shells that aren't named, such as most elements' outer s, or in no orbital, as between the atoms. Most metals' empty p shells aren't projected on, so their neighbours' counts and shares take in part of that weight.", "The remaining notes are on the crystal's structure and ground state.", "r²SCAN puts the magnetic metals Cr, Fe and Co too low in energy beside many of their compounds, so one that has been made can seem unstable, most of all where that element is among its competing phases.", "r²SCAN can give a metal moments that are too large, or that the real one lacks, and can choose the wrong order."], "caution": "The crystal's structure or ground state is in some doubt; see the notes after the results.", "values": {"filled_shells": {"Mo 4d": {"electrons_per_atom": 5.1, "centre_eV": -2.94, "lower_mark_eV": -5.4, "upper_mark_eV": -0.7}, "Co 3d": {"electrons_per_atom": 7.6, "centre_eV": -2.64, "lower_mark_eV": -4.7, "upper_mark_eV": -0.7}, "Rh 4d": {"electrons_per_atom": 8.2, "centre_eV": -3.25, "lower_mark_eV": -5.3, "upper_mark_eV": -1.1}}, "states_at_the_fermi_level_per_eV_per_atom": 0.64, "mean_states_per_eV_per_atom_in_ranges_from_the_fermi_level": {"−1.5 to 0 eV": 0.99, "−0.3 to 0 eV": 0.62, "0 to 0.3 eV": 0.67, "0 to 1.5 eV": 0.95}, "shares_at_the_fermi_level_percent": {"Mo 4d": 47, "Rh 4d": 32, "Co 3d": 10, "the rest": 10}, "states_at_the_fermi_level_per_eV_per_atom_of_its_element": {"Mo 4d": 0.72, "Co 3d": 0.8, "Rh 4d": 0.41}}, "structure": {"cell": {"a": 3.838, "b": 7.694, "c": 11.527}, "sites": [["Mo", "2a", 0, 0, 0], ["Mo", "4i", 0, 0, 0.334], ["Mo", "4j", 0.5, 0, 0.1655], ["Co", "2d", 0.5, 0, 0.5], ["Rh", "4h", 0, 0.2428, 0.5], ["Rh", "8l", 0, 0.2513, 0.1667]], "relaxed_in": "r²SCAN", "starting_structure": "a calculated one from the Alexandria database"}, "ground_state": {"method": "r²SCAN", "program": "our DFT code", "energy_above_hull_meV_per_atom": 60, "magnetic_order": "ferromagnetic", "kind_of_order_is_decided_in_this_method": false}, "notes_on_the_results": {"notes": ["Within 1.5 eV of the Fermi level the density of states, per eV and atom and averaged over about 0.1 eV, is highest (1.29) at −1.25 eV. Within 1.5 eV of the Fermi level it is lowest (0.60) at −0.20 eV.", "The remaining notes are on the crystal's structure and ground state.", "The magnetic order is undecided, since the lowest states are too close to rank with confidence."]}, "run_times": {"this_property": ["Our DFT code, r²SCAN single point with density of states (12 atoms, 10×10×10 k-mesh, 19×19×19 k-mesh for the density of states, spin-polarised): 4.0 min on 16 vCPUs (AMD EPYC)."]}}